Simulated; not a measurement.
{"material": "amorphous Zr₀.₆Hf₀.₄O₂ on monolayer MoS₂", "family": "amorphous insulators on monolayer channels", "design": {"channel": "MoS2", "host": "Zr", "guest": "Hf", "share": 0.4, "nitrogen": 0}, "what": "one periodic stack of partly crystallised Zr₀.₆Hf₀.₄O₂ and monolayer MoS₂, with two interfaces", "formula": "Hf14Mo12Zr21H8O74S24", "method": "A stack is periodic, with one perfect trigonal prismatic sheet of 12 formula units between the two faces of a film of the insulator. The film was melted and quenched alone by the learned potential PET-MAD, with every mass set to 25 u, and four hydrogens on each face, which extra anions balance (two H₂O in an oxide). Restraints kept it within 21 Å, the anions apart, and each hydrogen on an anion near its face. That potential, with D3's dispersion, laid the sheet on the film and set the stack's height. Then r²SCAN+rVV10 relaxed its atoms for up to about eight steps at Γ, and r²SCAN at one other k-point lined up the sheet and the film's middle by the potentials at their atoms. The insulator's edges are medians over 6 cells of the glass alone, which PET-MAD quenched and r²SCAN relaxed. They are from PBE0 with 1/ε∞ of exact exchange, in one snapshot of PET-MAD's zero-point and 300 K vibrations. The sheet is cut from the 2H crystal, as r²SCAN+rVV10 relaxes that. Its edges are the free sheet's in HSE06, each moved as spin–orbit coupling moves r²SCAN's. The code is our DFT code, but for the crystal, the spin–orbit shifts and the glass's ε∞, which are VASP's.", "check_against_measurements": {"summary": "This method failed its check, against 20 barriers for holes by photoemission on MoS₂ and WS₂ of one or more layers. A change of insulator was 1.31 eV off (root mean square), where 0.5 was allowed and predicting no change gives 1.28. The values were 1.0 eV off, and the worst, one each of TiO₂ and ZnO, 2.5 eV. Three changes of channel on silica were 0.95 eV off, against 0.57. Six conduction edges by internal photoemission were from 0.4 eV too low to 1.4 eV too high. These figures are from before hydrogen was tethered to the anions in the melt. The channel's gap, which the barrier for electrons subtracts, is unchecked, as are the density, the permittivity and the bonds.", "properties": {}}, "caveats": ["The barriers rest on the dipoles of the film's faces, which the potential and the assumed amount of hydrogen set, and the standard errors leave that out. The potential feels no long-range field, and nothing keeps a film unpolarised. So a stack's barriers are for the film's middle, between faces whose own can differ by 2 eV. An insulator that is grown on a sheet may meet it quite differently, and its screening of the sheet's gap isn't included.", "A stack has a gap if r²SCAN gives it over 0.3 eV at its one k-point. The others are averaged in, and the mean is unsound if they are the majority.", "By our own rule, a cell is partly crystallised if its cations' strongest Bragg peak is over half a perfect crystal's. Glassy ones have 0.15 to 0.4 of it, and some lie between.", "The hybrid's gaps of these glasses can miss those of real films by about 2 eV either way. Silica's is 9.9 eV against a measured 8.9 (Afanas'ev and Stesmans, 2000).", "The quick quench leaves defects in some films, such as molecules of water, or silicon with under four anions."], "against_photoemission": "This very pair wasn't compared. In the check's ZrO₂ on monolayer MoS₂, the barrier for holes is 1.51 eV below one group's measured value. In the check's ZrO₂ on multilayer MoS₂, the barrier for holes is 0.23 eV above one group's measured value. Those two groups' measurements conflict by about 1.7 eV, once the calculated change with thickness is allowed for. This design may miss by another amount.", "this_stack": {"electron_barrier_ev": 1.447, "hole_barrier_ev": 2.098, "r2scan_gap_at_one_k_point_ev": 2.133}, "mean_of_all_stacks": {"electron_barrier_ev": 2.034, "hole_barrier_ev": 1.511, "percent_with_a_gap": 100.0}, "partly_crystallised": true, "strongest_bragg_peak_of_the_cations": 0.568, "closest_pair_across_without_hydrogen": {"atoms": "S–O", "angstrom": 2.9}, "hydrogens_on_no_anion": 0, "oxygens_with_two_or_more_hydrogens": 2, "quench_ps": 13.8, "structure_from_learned_potential": {"lattice_angstrom": [[11.0, 0.0, 0.0], [-5.5, 9.526, 0.0], [0.0, 0.0, 23.838]], "sites_fractional": [["Mo", 0.1594, 0.6556, 0.0659], ["S", 0.8263, 0.322, 0.0003], ["S", 0.8247, 0.3228, 0.1303], ["Mo", 0.326, 0.988, 0.0661], ["S", 0.9931, 0.6555, 0.0008], ["S", 0.9924, 0.6543, 0.1311], ["Mo", 0.1595, 0.1544, 0.0662], ["S", 0.8264, 0.8212, 0.0013], ["S", 0.8261, 0.8211, 0.1317], ["Mo", 0.3262, 0.4887, 0.066], ["S", 0.992, 0.1528, 0.0014], ["S", 0.9932, 0.1541, 0.1311], ["Mo", 0.4921, 0.8219, 0.0659], ["S", 0.1597, 0.4887, 0.001], ["S", 0.1596, 0.4895, 0.1307], ["Mo", 0.4925, 0.322, 0.0661], ["S", 0.1592, 0.9874, 0.0011], ["S", 0.1597, 0.9879, 0.1315], ["Mo", 0.6587, 0.6545, 0.0663], ["S", 0.3258, 0.3218, 0.0009], ["S", 0.3262, 0.3224, 0.1313], ["Mo", 0.8259, 0.9876, 0.0664], ["S", 0.4926, 0.6554, 0.0009], ["S", 0.4919, 0.6562, 0.1309], ["Mo", 0.659, 0.1555, 0.0656], ["S", 0.3262, 0.8221, 0.0007], ["S", 0.3259, 0.822, 0.1312], ["Mo", 0.8259, 0.4887, 0.0655], ["S", 0.4919, 0.1554, 0.0007], ["S", 0.4927, 0.1557, 0.1311], ["Mo", 0.993, 0.8209, 0.0664], ["S", 0.6585, 0.4883, 0.0007], ["S", 0.6596, 0.4881, 0.1312], ["Mo", 0.9924, 0.3211, 0.0659], ["S", 0.6596, 0.9883, 0.0008], ["S", 0.6591, 0.9896, 0.1312], ["O", 0.1991, 0.3457, 0.3312], ["Zr", 0.6687, 0.2617, 0.3409], ["O", 0.5057, 0.1544, 0.5237], ["O", 0.767, 0.4529, 0.2928], ["O", 0.1494, 0.9344, 0.5338], ["Zr", 0.225, 0.6795, 0.4764], ["Zr", 0.8457, 0.679, 0.7409], ["O", 0.9883, 0.073, 0.2908], ["O", 0.8065, 0.9523, 0.3707], ["Zr", 0.4843, 0.043, 0.4527], ["Hf", 0.2657, 0.8732, 0.3503], ["O", 0.1151, 0.4462, 0.4287], ["O", 0.2307, 0.0503, 0.6261], ["O", 0.9786, 0.485, 0.6314], ["Zr", 0.9731, 0.5723, 0.3228], ["O", 0.5631, 0.5882, 0.25], ["O", 0.2005, 0.4782, 0.6568], ["O", 0.0741, 0.2628, 0.5685], ["O", 0.9872, 0.0322, 0.5038], ["Zr", 0.6431, 0.2131, 0.5902], ["O", 0.6616, 0.9485, 0.7], ["O", 0.9558, 0.5766, 0.7269], ["Hf", 0.9761, 0.2984, 0.6362], ["O", 0.9962, 0.8925, 0.7165], ["O", 0.6331, 0.2654, 0.6749], ["O", 0.499, 0.5377, 0.5351], ["O", 0.384, 0.6723, 0.4322], ["O", 0.8914, 0.3428, 0.3565], ["Hf", 0.5396, 0.7263, 0.7027], ["O", 0.1795, 0.7135, 0.7859], ["Hf", 0.8283, 0.6537, 0.4514], ["O", 0.9272, 0.719, 0.8176], ["O", 0.7209, 0.6163, 0.6471], ["O", 0.6931, 0.67, 0.396], ["Hf", 0.719, 0.7346, 0.5785], ["O", 0.3527, 0.392, 0.4479], ["O", 0.1747, 0.402, 0.7704], ["Zr", 0.0782, 0.075, 0.5831], ["O", 0.8225, 0.3692, 0.5305], ["O", 0.6311, 0.4773, 0.4658], ["O", 0.8936, 0.3782, 0.8201], ["O", 0.9978, 0.5905, 0.4778], ["Hf", 0.9971, 0.2779, 0.8095], ["O", 0.0499, 0.1593, 0.6678], ["O", 0.5145, 0.3275, 0.3374], ["O", 0.9624, 0.2903, 0.2294], ["O", 0.249, 0.2073, 0.5244], ["O", 0.7301, 0.781, 0.7408], ["Zr", 0.2848, 0.9042, 0.5825], ["Zr", 0.5686, 0.4216, 0.6673], ["Zr", 0.2614, 0.3511, 0.7103], ["O", 0.7027, 0.7874, 0.494], ["Zr", 0.5196, 0.5997, 0.446], ["O", 0.159, 0.6718, 0.3844], ["Zr", 0.209, 0.9995, 0.7066], ["O", 0.6849, 0.4734, 0.7439], ["O", 0.6204, 0.9672, 0.4315], ["O", 0.7143, 0.1179, 0.3059], ["O", 0.162, 0.6937, 0.5599], ["O", 0.5285, 0.7058, 0.6182], ["O", 0.9713, 0.8552, 0.4205], ["O", 0.4466, 0.5289, 0.3584], ["O", 0.6405, 0.8484, 0.2675], ["Zr", 0.1288, 0.2983, 0.4828], ["Zr", 0.1624, 0.0218, 0.4567], ["O", 0.905, 0.2035, 0.4629], ["O", 0.4656, 0.517, 0.7161], ["O", 0.184, 0.8011, 0.6596], ["O", 0.8274, 0.7347, 0.3011], ["O", 0.369, 0.7311, 0.7155], ["O", 0.9127, 0.2878, 0.7163], ["O", 0.6463, 0.1644, 0.7727], ["O", 0.5894, 0.37, 0.5848], ["O", 0.1108, 0.513, 0.2979], ["O", 0.8445, 0.6706, 0.5403], ["O", 0.8519, 0.5345, 0.3944], ["Hf", 0.7902, 0.3583, 0.7514], ["Hf", 0.8876, 0.377, 0.4442], ["O", 0.7894, 0.1651, 0.6084], ["Hf", 0.6046, 0.936, 0.3439], ["O", 0.0609, 0.2718, 0.885], ["O", 0.355, 0.9742, 0.7443], ["O", 0.482, 0.0395, 0.3592], ["Zr", 0.991, 0.2541, 0.306], ["O", 0.3826, 0.1757, 0.4391], ["O", 0.3672, 0.3708, 0.6287], ["O", 0.3006, 0.2006, 0.7301], ["Hf", 0.468, 0.3256, 0.51], ["Zr", 0.5429, 0.0452, 0.7109], ["O", 0.6755, 0.244, 0.4249], ["O", 0.2348, 0.5131, 0.5233], ["O", 0.2056, 0.0355, 0.3539], ["Zr", 0.8164, 0.9847, 0.4523], ["Zr", 0.9472, 0.5661, 0.562], ["Hf", 0.2654, 0.5605, 0.3574], ["Zr", 0.649, 0.5567, 0.3197], ["Hf", 0.9763, 0.9144, 0.3337], ["O", 0.3949, 0.7811, 0.3278], ["Zr", 0.1519, 0.6277, 0.6977], ["Hf", 0.8694, 0.9873, 0.7111], ["O", 0.2672, 0.8999, 0.4342], ["O", 0.39, 0.8726, 0.5141], ["O", 0.867, 0.9133, 0.611], ["Hf", 0.324, 0.2807, 0.3731], ["Zr", 0.3487, 0.5226, 0.5896], ["O", 0.1266, 0.1699, 0.4177], ["O", 0.4794, 0.0243, 0.624], ["O", 0.9229, 0.0814, 0.7816], ["O", 0.083, 0.7872, 0.3065], ["H", 0.6021, 0.7458, 0.2576], ["H", 0.4649, 0.5281, 0.242], ["H", 0.7365, 0.8983, 0.2541], ["H", 0.0169, 0.383, 0.2139], ["H", 0.0986, 0.7119, 0.8037], ["H", 0.086, 0.3416, 0.9136], ["H", 0.92, 0.781, 0.844], ["H", 0.2594, 0.8096, 0.7852]]}, "structure_after_r2scan": {"lattice_angstrom": [[11.0, 0.0, 0.0], [-5.5, 9.526, 0.0], [0.0, 0.0, 23.838]], "sites_fractional": [["Mo", 0.1202, 0.6168, 0.074], ["S", 0.7864, 0.2823, 0.0084], ["S", 0.7869, 0.2822, 0.1398], ["Mo", 0.2865, 0.9493, 0.0746], ["S", 0.953, 0.6165, 0.009], ["S", 0.9535, 0.6152, 0.1402], ["Mo", 0.1193, 0.1155, 0.0745], ["S", 0.7869, 0.7822, 0.0091], ["S", 0.7863, 0.7824, 0.1403], ["Mo", 0.2868, 0.449, 0.0736], ["S", 0.9525, 0.1143, 0.0088], ["S", 0.9523, 0.1152, 0.1397], ["Mo", 0.4528, 0.7829, 0.0741], ["S", 0.1197, 0.4492, 0.0085], ["S", 0.1205, 0.4497, 0.1382], ["Mo", 0.4531, 0.2825, 0.0743], ["S", 0.1195, 0.9489, 0.0092], ["S", 0.1199, 0.9495, 0.1404], ["Mo", 0.62, 0.6156, 0.0745], ["S", 0.2861, 0.2815, 0.0086], ["S", 0.2864, 0.2829, 0.1399], ["Mo", 0.7864, 0.9488, 0.0743], ["S", 0.454, 0.6164, 0.0086], ["S", 0.452, 0.6157, 0.1391], ["Mo", 0.6201, 0.1163, 0.0742], ["S", 0.2867, 0.7836, 0.0086], ["S", 0.2864, 0.7824, 0.1401], ["Mo", 0.7866, 0.4487, 0.0742], ["S", 0.453, 0.1158, 0.0089], ["S", 0.4537, 0.1163, 0.1401], ["Mo", 0.9532, 0.7825, 0.0749], ["S", 0.6199, 0.449, 0.0088], ["S", 0.6201, 0.4485, 0.1397], ["Mo", 0.9525, 0.2815, 0.074], ["S", 0.62, 0.9495, 0.0087], ["S", 0.6195, 0.9495, 0.1397], ["O", 0.1865, 0.3498, 0.331], ["Zr", 0.6829, 0.2712, 0.3374], ["O", 0.5172, 0.1681, 0.5206], ["O", 0.7705, 0.4519, 0.2886], ["O", 0.1595, 0.9465, 0.5295], ["Zr", 0.2342, 0.6946, 0.4713], ["Zr", 0.8549, 0.6902, 0.7357], ["O", 0.9963, 0.0556, 0.2798], ["O", 0.8413, 0.9969, 0.3661], ["Zr", 0.4981, 0.0572, 0.4496], ["Hf", 0.2834, 0.8842, 0.3462], ["O", 0.1249, 0.463, 0.4273], ["O", 0.2454, 0.0663, 0.6212], ["O", 0.994, 0.4996, 0.6266], ["Zr", 0.9759, 0.5921, 0.3166], ["O", 0.592, 0.6067, 0.2519], ["O", 0.2145, 0.4955, 0.6562], ["O", 0.0843, 0.275, 0.5663], ["O", 0.0014, 0.0479, 0.5003], ["Zr", 0.6548, 0.2275, 0.5873], ["O", 0.6766, 0.9635, 0.6963], ["O", 0.9669, 0.5904, 0.721], ["Hf", 0.9889, 0.3133, 0.6335], ["O", 0.0122, 0.908, 0.7135], ["O", 0.6455, 0.2773, 0.672], ["O", 0.5142, 0.5578, 0.5331], ["O", 0.3902, 0.6848, 0.4274], ["O", 0.9062, 0.3579, 0.3534], ["Hf", 0.5527, 0.7428, 0.6993], ["O", 0.1894, 0.7238, 0.7813], ["Hf", 0.8343, 0.6679, 0.4478], ["O", 0.9289, 0.7234, 0.8136], ["O", 0.7288, 0.6266, 0.6447], ["O", 0.6965, 0.6914, 0.3918], ["Hf", 0.7295, 0.7461, 0.5755], ["O", 0.3613, 0.4077, 0.4482], ["O", 0.1904, 0.3971, 0.7731], ["Zr", 0.0908, 0.0878, 0.5796], ["O", 0.8333, 0.3834, 0.527], ["O", 0.6357, 0.493, 0.4607], ["O", 0.9082, 0.3932, 0.8165], ["O", 0.0054, 0.6054, 0.4731], ["Hf", 0.0058, 0.285, 0.8087], ["O", 0.0663, 0.1739, 0.6657], ["O", 0.5255, 0.3367, 0.3377], ["O", 0.9785, 0.295, 0.2386], ["O", 0.2607, 0.22, 0.5214], ["O", 0.743, 0.7946, 0.7367], ["Zr", 0.2982, 0.9202, 0.5778], ["Zr", 0.5731, 0.4279, 0.6659], ["Zr", 0.2712, 0.3638, 0.7068], ["O", 0.7186, 0.801, 0.4907], ["Zr", 0.5259, 0.6163, 0.4447], ["O", 0.1639, 0.6847, 0.381], ["Zr", 0.2249, 0.0192, 0.702], ["O", 0.696, 0.4845, 0.7407], ["O", 0.6331, 0.9754, 0.4283], ["O", 0.7314, 0.1257, 0.3045], ["O", 0.1738, 0.7091, 0.5556], ["O", 0.5437, 0.7255, 0.6152], ["O", 0.98, 0.8676, 0.417], ["O", 0.4451, 0.5253, 0.3559], ["O", 0.6731, 0.8601, 0.2712], ["Zr", 0.1409, 0.3134, 0.4816], ["Zr", 0.1762, 0.0361, 0.4529], ["O", 0.9181, 0.218, 0.4601], ["O", 0.4747, 0.5326, 0.712], ["O", 0.1966, 0.8203, 0.6553], ["O", 0.8591, 0.7167, 0.3073], ["O", 0.3852, 0.7554, 0.7104], ["O", 0.9328, 0.3063, 0.7141], ["O", 0.6613, 0.1746, 0.7684], ["O", 0.5973, 0.3817, 0.5826], ["O", 0.1285, 0.5551, 0.2899], ["O", 0.8515, 0.68, 0.5362], ["O", 0.8485, 0.5412, 0.3909], ["Hf", 0.8034, 0.3705, 0.7483], ["Hf", 0.8993, 0.3917, 0.4397], ["O", 0.8017, 0.1806, 0.6069], ["Hf", 0.615, 0.9434, 0.3424], ["O", 0.0542, 0.2662, 0.885], ["O", 0.3636, 0.9894, 0.742], ["O", 0.4971, 0.0501, 0.3554], ["Zr", 0.9732, 0.2139, 0.3108], ["O", 0.3943, 0.191, 0.4361], ["O", 0.3775, 0.3879, 0.6235], ["O", 0.3392, 0.2289, 0.7185], ["Hf", 0.4775, 0.3391, 0.5075], ["Zr", 0.5519, 0.0539, 0.7078], ["O", 0.6869, 0.2537, 0.422], ["O", 0.2471, 0.5273, 0.5213], ["O", 0.2151, 0.042, 0.3537], ["Zr", 0.8344, 0.002, 0.4489], ["Zr", 0.9581, 0.5795, 0.5575], ["Hf", 0.258, 0.5653, 0.3517], ["Zr", 0.6563, 0.5552, 0.3224], ["Hf", 0.0038, 0.9166, 0.3289], ["O", 0.4086, 0.7909, 0.3252], ["Zr", 0.164, 0.6464, 0.6924], ["Hf", 0.8826, 0.0, 0.7081], ["O", 0.2818, 0.9114, 0.4309], ["O", 0.4053, 0.8886, 0.5109], ["O", 0.8813, 0.9251, 0.6076], ["Hf", 0.3347, 0.3034, 0.3721], ["Zr", 0.3627, 0.5425, 0.5874], ["O", 0.1405, 0.186, 0.4154], ["O", 0.4906, 0.0381, 0.6213], ["O", 0.9305, 0.0906, 0.7788], ["O", 0.1113, 0.8114, 0.2984], ["H", 0.6354, 0.758, 0.2589], ["H", 0.4977, 0.5556, 0.2373], ["H", 0.77, 0.9155, 0.2585], ["H", 0.0385, 0.3968, 0.2412], ["H", 0.1068, 0.7165, 0.8002], ["H", 0.084, 0.3219, 0.9184], ["H", 0.9222, 0.7814, 0.8421], ["H", 0.2665, 0.822, 0.7811]]}, "definitions": "The barrier for holes is the channel's valence edge less the insulator's, and that for electrons is the insulator's conduction edge less the channel's. By our own rule, the glass's valence edge passes over one filled level for every 20 anions, which in oxides usually puts it 0.2 to 0.7 eV under the highest, and with nitrogen can put it further. Its conduction edge passes over up to as many empty levels that are spread over fewer than ten atoms.", "run_times": ["r²SCAN and HSE06 on the channel in our DFT code, 2 runs (3 to 12 atoms): 8 to 30 s each on 16 vCPUs (AMD EPYC, Intel Xeon).", "melt, quench and vibrations of the glass with PET-MAD, 6 runs (99 atoms): 1,718 to 1,877 s each on 4 vCPUs (AMD EPYC).", "r²SCAN relaxation of the glass in our DFT code, 6 runs (99 atoms): 141 to 843 s each on 16 vCPUs (AMD EPYC, Intel Xeon).", "levels of the glass in our DFT code, once with HSE06 and twice with dielectric-dependent PBE0, 6 runs (99 atoms): 269 to 452 s each on 16 vCPUs (AMD EPYC).", "melt and quench of the film with PET-MAD, 16 runs (117 atoms): 1,356 to 2,166 s each on 4 vCPUs (AMD EPYC).", "relaxation of the sheet on the film with PET-MAD and D3, 16 runs (153 atoms): 486 to 615 s each on 4 vCPUs (AMD EPYC).", "r²SCAN+rVV10 relaxation of the stack in our DFT code, 16 runs (153 atoms): 66 to 171 s each on 16 vCPUs (AMD EPYC, Intel Xeon)."]}